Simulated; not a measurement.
{"formula": "C7H12AgNO3S", "space_group": "C2", "property": "surface energy and band edges", "of": {"face": "(2 0 -3)", "termination": "H (out of 6 H), with CH (out of C4H2) at 0.89 Å, H at 1.09 Å, C (out of CNS) at 2.07 Å, OH at 2.42 Å, NS (out of CNS) at 2.68 Å, O at 3.14 Å, AgH3 at 3.26 Å, C3H (out of C4H2) at 3.82 Å, C2O at 4.09 Å, 2 H at 4.33 Å, 5 H (out of 6 H) at 4.61 Å and 2 H at 4.91 Å beneath it as cut"}, "method": {"name": "r²SCAN+rVV10 on a slab", "program": "dft"}, "notes": ["The cut isn't flat, but goes round some atoms.", "The cut breaks 3.7 Ag–S (2.47 to 2.87 Å) bonds per nm², for the two new faces together.", "The slab is bare and stoichiometric. A learned potential (PET-OMat) chose its cut and starting positions, from which r²SCAN+rVV10 relaxed it, with its middle held.", "The remaining notes are on the crystal's structure and ground state.", "r²SCAN+rVV10 puts Cu's and Ag's filled d levels too high, so such a compound's gap is typically 0.6 to 1.1 eV too narrow, and can close."], "caution": "Some of these results are doubtful; see the notes after them.", "structure": {"cell": {"a": 15.913, "b": 4.738, "c": 14.056, "beta": 110.78}, "sites": [["Ag", "4c", 0.0384, -0.012, 0.4252], ["C", "4c", 0.016, 0.5915, 0.7874], ["C", "4c", 0.1635, 0.5748, 0.3374], ["C", "4c", 0.1618, 0.8829, 0.0045], ["C", "4c", 0.1899, 0.88, 0.3296], ["C", "4c", 0.1516, 0.2214, 0.6425], ["C", "4c", 0.1966, 1.0017, 0.1107], ["C", "4c", 0.2691, 0.9013, 0.2915], ["O", "4c", 0.1147, 0.0555, 0.6848], ["O", "4c", 0.1306, 0.2613, 0.5481], ["O", "4c", 0.1854, 0.254, 0.127], ["N", "4c", 0.2408, 0.8219, 0.1852], ["H", "4c", 0.0026, 0.7982, 0.8127], ["H", "4c", 0.0026, 0.4258, 0.834], ["H", "4c", 0.1039, 1.0066, 0.9592], ["H", "4c", 0.0859, 0.5828, 0.7924], ["H", "4c", 0.1336, 0.9962, 0.2759], ["H", "4c", 0.1642, 0.4508, 0.272], ["H", "4c", 0.1441, 0.6604, 0.0042], ["H", "4c", 0.2076, 0.982, 0.4038], ["H", "4c", 0.2092, 0.4767, 0.4067], ["H", "4c", 0.2132, 0.9027, -0.0301], ["H", "4c", 0.2073, 0.6202, 0.7012], ["H", "4c", 0.2413, 0.6131, 0.1687], ["S", "4c", 0.0524, 0.5354, 0.3443]], "relaxed_in": "r²SCAN+rVV10", "starting_structure": "a measured one from the Crystallography Open Database", "slab": {"atoms": 250, "thickness_A": 22.7, "surface_cell": {"a": 4.74, "b": 23.13, "gamma": 95.9}}}, "values": {"surface_energy_J_per_m2": null, "ionisation_energy_eV": null, "electron_affinity_eV": null}, "ground_state": {"method": "r²SCAN+rVV10", "program": "dft", "energy_above_hull_meV_per_atom": 154, "magnetic_order": "none"}, "notes_on_the_results": {"notes": ["More than 3.5 Å below the face, neighbouring atoms move 0.5 Å against each other as the slab relaxes, so it may no longer be a piece of this crystal. So its figures are unreliable, and none is given as a value.", "The remaining notes are on the crystal's structure and ground state.", "The crystal's relaxation moved far from the starting structure.", "Its volume ends 6% smaller and its cell's c ends 9% shorter than in the measured structure from which it began. The calculation leaves out thermal and zero-point expansion."], "on_the_method": {"known_error": "None applies, since it gives no value."}}, "run_times": {"this_property": ["The learned potential PET-OMat, first guess at the structure, which DFT may not use (50 atoms): 22 s on 4 vCPUs (Intel Xeon).", "The learned potential PET-OMat, screening and relaxations of candidate slabs, 7 runs: from 7 s (at most 128 atoms) to 18 min (at most 200 atoms, 8 faces) on 16 vCPUs, summing to 53 min.", "r²SCAN+rVV10 relaxation in a fixed cell, 6 runs (cell with vacuum): from 37 s (100 atoms, 8 k-points, 11 steps) to 17 min (250 atoms, 4 k-points, 22 steps) on 16 vCPUs, summing to 30 min.", "r²SCAN+rVV10 single point, 10 runs: from 8 s (50 atoms, 35 k-points) to 2.1 min (250 atoms, 5 k-points, cell with vacuum) on 16 vCPUs, summing to 7.9 min.", "r²SCAN+rVV10 single point with band energies, 5 runs: from 13 s (50 atoms, 25 k-points, bands at 1 k-point) to 5.8 min (250 atoms, 5 k-points, bands at 12 k-points, cell with vacuum) on 16 vCPUs, summing to 13 min.", "HSE06 single point with band energies (50 atoms, 16 k-points, bands at 1 k-point): 45 s on 16 vCPUs (AMD EPYC).", "HSE06 single point (100 atoms, 3 k-points, cell with vacuum): 2.9 min on 16 vCPUs (Intel Xeon).", "Together these used 29 vCPU-hours.", "These runs were for 3 cuts of its faces together."]}}